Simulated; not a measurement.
{"reaction": "[Au(C₂HO₄)(H₂O)] ⇌ [Au(C₂O₄)(H₂O)]⁻ + H⁺", "what": "Loss of a proton from Au(I) with 1 × oxalate, at a net charge of 0", "ligand": {"name": "oxalate", "as_a_neutral_molecule": "C₂H₂O₄", "SMILES_without_its_movable_protons,_and_with_its_donors_numbered": "[O-:1]C(=[O:2])C([O-:3])=[O:4]"}, "about": "An equilibrium in water at 25 °C and infinite dilution, of the sort that decides what wet etches, cleans and polishes dissolve and keep in solution. A complex here has one central atom, and is given in its lowest form found, with whatever number of bound waters that has. Ions and ligands are crossed to fill series, so many of these species would really precipitate, polymerise or react further, or form too slowly to be seen, and none of that is considered.", "series": ["Loss of a proton from M(I) with 1 × oxalate, at a net charge of 0", "Loss of a proton from Au(I) with 1 × L, at a net charge of 0", "Loss of a proton from Au(I) with n × oxalate, at a net charge of +2 − 2n", "Loss of a proton from Au(I) with 1 × oxalate, at a net charge of q"], "method": {"solvent": "There are two models of the water, both inside a continuum. The fuller one gives each solute 12 explicit outer waters, beyond any that are bound to its centre. The other has no outer waters. The continuum has no hydrogen bonds, and hydrates small or highly charged ions too weakly, so without outer waters a reaction that neutralises charge is often too favourable by many powers of ten.", "structures": "The learned potential OrbMol-v2, with a cheap continuum and corrections from DFT, searched the number of bound waters, the donors, the protons' places, the shape and the conformation. The lowest forms were then relaxed in B3LYP-D4 by PySCF, in C-PCM water with SMD's radii, with def2-SVP on H to F, def2-TZVP on heavier atoms (less the main groups' f functions), and diffuse functions on N, chalcogens and halogens. They were ranked by their free energy in ωB97M-V, the main method, less 8 kJ/mol for each bound water, which is our estimate of its gain from outer waters. The lowest was given outer waters, as were any close second and any likely form with one or two more bound waters, which may last only among outer ones. The lowest of those was then taken, by that method and the potential's vibrations, or by DFT's own where those were in doubt. It's used in every method. The model with no outer waters uses the form from which that cluster was begun, which needn't be its own lowest. Except under its clusters, a species is described below as it is with no outer waters.", "outer_waters": "The learned potential searched about 250 arrangements of the outer waters on that form, and B3LYP-D4 relaxed the whole of the likeliest cluster in which the solute keeps its protons and ligands. Its vibrations are from one-sided differences of DFT's forces, less the potential's estimate of their anharmonic error. A solute X has the chemical potential of X(H₂O)₁₂, less that of (H₂O)₁₂ at a twelfth of the liquid's concentration. One minimum so stands for the liquid's many arrangements. Bound waters may come off as it relaxes, which leaves more than 12 outer ones, and those further ones are subtracted at water's own chemical potential. The solute's conformation isn't searched again among the waters, so it may keep an inner hydrogen bond that they would really open. A free ligand, or an ion with only water's ligands, usually has the mean of two or three independent searches. Any CCSD(T) value with outer waters is ωB97M-V's, plus what CCSD(T) changes in the reaction without them, in which each proton is for this counted as H₃O⁺ less H₂O. There is none if a species has another form among the waters.", "free_energies": "All methods share the terms for nuclear motion: a rigid rotor with B3LYP-D4's unscaled harmonic vibrations, from differences of its forces, with Grimme's free-rotor entropy for modes under about 100 cm⁻¹. Small imaginary wavenumbers, which waters' nearly free turns often give, count as real. The terms include the spin's multiplicity and the symmetry number, which for a complex and its clusters is that of its donors on the nearest ideal polyhedron, halved if it's chiral and its ligand isn't. A linear complex has the whole molecule's, if that is larger. Other forms, conformers and orbital degeneracy aren't counted. Solutes are at 1 mol/L, and water is the pure liquid.", "energies": "Final energies are single points by PySCF, in the def2-TZVPD basis with density fitting, in SMD's continuum of water at 25 °C, with SMD18's radii for Br and I and at least 2 Å for each metal. Elements past Kr have def2's scalar-relativistic core potentials, and there is no other relativity, no spin–orbit coupling and no counterpoise correction. The second continuum is C-PCM, with 1.2 times the van der Waals radii (1.32 Å for H, and at least 2.4 Å for metals) and no surface tensions. The values in a vacuum are on the same structures. There most ions with two or more negative charges don't bind their last electrons, which only the basis holds in. CCSD(T) is a composite estimate of its basis limit in a vacuum, with ωB97M-V's solvation energy added: Hartree–Fock in quadruple zeta, MP2's correlation extrapolated from triple and quadruple zeta (both by PySCF), and Psi4's DLPNO-CCSD(T) less its local MP2 in triple zeta, with its normal cut-offs, but for a tight one on pairs and looser ones on triples. The bases are jun-cc-pV(n+d)Z for H, B to F and Al to Cl, cc-pwCVnZ for the d block, and aug-cc-pwCVnZ less its highest diffuse shell for the heavier p block, with core potentials from Cu on. The d block's outer cores and the heavier p block's d shells are correlated, and other cores are frozen. On 14 small reactions of ours, the local approximation was 0.014 eV (0.6% of their mean size) from canonical CCSD(T) on average, and at most 0.04 eV (3%), and bound every complex a little too weakly.", "water": "With outer waters, a water molecule's chemical potential is the step from (H₂O)₁₂ to (H₂O)₁₃, by the means of about 16 searches of each. Without them, it's that of one molecule in the continuum, at 55.34 mol/L.", "protons": "With outer waters, the proton's chemical potential is calculated, as the step from (H₂O)₁₂ to H⁺(H₂O)₁₂. Without them it isn't calculated: its hydration free energy is −1112.5 kJ/mol, which Tissandier and colleagues derived from measurements (as given by Kelly, Cramer and Truhlar, J. Phys. Chem. B 111, 408).", "properties": "Charges, spins and Wiberg's bond orders are of ωB97M-V's orbitals in SMD, in intrinsic atomic orbitals that are built on the free atoms' Hartree–Fock orbitals. The frontier levels are that calculation's too, where the lowest empty one is often a diffuse state, and the dipole is about the centre of mass.", "tests": "Of 464 species that were searched again with twice the starts, 13 came out over 14 kJ/mol lower with outer waters, which is 2.5 powers of ten in a constant, and 13 as much higher. The largest fall was 25 kJ/mol. Of 925 searches of outer waters on ions that had several, 1 ended over 25 kJ/mol above their middle one, or the lower of two. Such a stray is left out, but wouldn't be noticed in a complex with a ligand, which nearly always has only one. In 189 reactions with no outer waters, ωB97M-V/def2-QZVPPD was 2.9 kJ/mol from the main method on average (4.2% of their free energies' mean size). In 189 reactions with no outer waters, ωB97M-V by Psi4 was 0.9 kJ/mol from the main method on average (1.3% of their free energies' mean size).", "runs": "The runs below include those on rival forms, whose warnings needn't apply to the forms that are used."}, "results": [{"model": "with 12 outer waters", "equation": "[Au(C₂HO₄)(H₂O)] ⇌ [Au(C₂O₄)(H₂O)]⁻ + H⁺", "known_error": "Against 183 pKa values of complexes and oxoacids that were measured, or follow from measured constants, ωB97M-V's values with 12 outer waters were 1.6 powers of ten off on average (26% of their mean size), with a mean error of −0.3. The other methods' average misses were: PBE0-D3(BJ) 2.2, r²SCAN-D4 2.6, CCSD(T) 2.1 (on 81). Between like-charged cases that differ only in the ion or the ligand, the 1548 changes were off by 55% of their measured mean size, and 90% of the 1221 of a power of ten or more had the right sign. Within one oxidation state, the 563 changes were off by 80% of their measured mean size, and 85% of the 362 of a power of ten or more had the right sign. The check of ωB97M-V, whose marks were 2 powers of ten, 50% and 85%, was missed. For the 50 with this case's charges, the mean error was −1.0, with a standard deviation of 2.2. Too few have this ion or this ligand to give an error for those.", "scatter": "Independent searches of one solute's outer waters scatter by about 6 kJ/mol, which here is a standard deviation of about 1.4 in the value.", "pKa": {"ωB97M-V": 1.1, "PBE0-D3(BJ)": -0.8, "r²SCAN-D4": -0.7, "CCSD(T)": 1.4}, "agreement": "The 4 methods differ in sign, and span 2.2, or 200% of ωB97M-V's value. They share the structures and the model of the water, whose errors aren't in that spread."}, {"model": "with no outer waters", "equation": "[Au(C₂HO₄)(H₂O)] ⇌ [Au(C₂O₄)(H₂O)]⁻ + H⁺", "known_error": "Against 184 pKa values of complexes and oxoacids that were measured, or follow from measured constants, ωB97M-V's values with no outer waters were 3.7 powers of ten off on average (61% of their mean size), with a mean error of −1.6. The other methods' average misses were: PBE0-D3(BJ) 3.7, r²SCAN-D4 3.6, LC-ωPBE-D3(BJ) 3.8, CCSD(T) 4.3 (on 98). Between like-charged cases that differ only in the ion or the ligand, the 1583 changes were off by 91% of their measured mean size, and 87% of the 1256 of a power of ten or more had the right sign. Within one oxidation state, the 564 changes were off by 118% of their measured mean size, and 85% of the 363 of a power of ten or more had the right sign. The check of ωB97M-V, whose marks were 2 powers of ten, 50% and 85%, was missed. For the 51 with this case's charges, the mean error was −1.4, with a standard deviation of 3.9. Too few have this ion or this ligand to give an error for those.", "pKa": {"ωB97M-V": 2.4, "PBE0-D3(BJ)": 4.4, "r²SCAN-D4": 3.2, "LC-ωPBE-D3(BJ)": 5.0, "CCSD(T)": 4.4}, "agreement": "The 5 methods agree in sign, and span 2.6, or 108% of ωB97M-V's value. They share the structures and the model of the water, whose errors aren't in that spread.", "in_another_continuum": {"ωB97M-V in C-PCM": 4.8}}], "free_energy's_parts_kJ_per_mol": {"ωB97M-V energy in a vacuum": 1477.0, "ωB97M-V SMD solvation": -297.0, "the protons' cited hydration": -1112.5, "B3LYP-D4 nuclear motion, with spin and symmetry": -53.6, "total with no outer waters": 13.9, "ωB97M-V change to the model with outer waters": -7.7, "total with 12 outer waters": 6.2}, "species": [{"species": "[Au(C₂HO₄)(H₂O)]", "spin": "singlet", "coordination_number": 2, "shape": "linear", "opposite_each_other": ["H₂O and carboxyl O of C₂HO₄"], "bonds_to_the_centre": [{"donor": "carboxyl O of C₂HO₄", "B3LYP-D4_lengths_Å": [2.031], "ωB97M-V_bond_orders": [0.37]}, {"donor": "H₂O", "B3LYP-D4_lengths_Å": [2.081], "ωB97M-V_bond_orders": [0.3]}], "ωB97M-V_charges_e": {"Au": 0.56, "C₂HO₄": -0.75, "H₂O": 0.19}, "the_ligands'_movable_protons_are_on": {"carboxyl O": 1}, "most_positive_proton": {"on": "O", "ωB97M-V_charge_e": 0.454, "B3LYP-D4_bond_length_Å": 0.975}, "ωB97M-V_levels_eV": {"highest filled": -9.931, "lowest empty": 0.575}, "ωB97M-V_dipole_D": 15.89, "ωB97M-V_SMD_solvation_energy_kJ_per_mol": -123.0, "CCSD_T1_diagnostic": 0.0165, "B3LYP-D4_zero_point_energy_kJ_per_mol": 165.0, "symmetry_number": 1, "searched": {"relaxations by the learned potential": 220, "constitutions ranked by DFT": 13, "forms that DFT began to relax": 9}, "B3LYP-D4_atoms_Å": "Au 0.000 0.000 0.000; O -2.348 -0.356 -4.792; C -2.180 -0.753 -3.662; O -2.817 -1.808 -3.177; C -1.196 -0.057 -2.676; O -1.168 -0.647 -1.530; O -0.570 0.926 -3.044; O 1.149 0.550 1.646; H 0.802 1.345 2.089; H 2.069 0.760 1.405; H -2.535 -1.954 -2.250", "its_clusters_with_outer_waters": [{"hydrogen_bonds_given_to_the_outer_waters": 3, "hydrogen_bonds_taken_from_them": 4, "ωB97M-V_charge_on_them_e": 0.13, "B3LYP-D4_bonds_to_the_centre_Å": {"carboxyl O of C₂HO₄": [2.041], "H₂O": [2.06]}, "ωB97M-V_chemical_potential_less_that_with_no_outer_waters_kJ_per_mol": -6.5}], "the_first_cluster's_B3LYP-D4_atoms_Å": "Au 0.000 0.000 0.000; O -4.533 -0.857 -2.563; C -3.576 -1.372 -2.008; O -3.519 -2.653 -1.763; C -2.373 -0.487 -1.586; O -1.719 -0.932 -0.583; O -2.160 0.542 -2.231; O 1.749 0.934 0.558; H 1.674 1.890 0.231; H 2.503 0.523 0.013; H -2.651 -3.000 -1.354; O 2.113 0.587 -3.195; H 1.420 1.236 -2.931; H 1.611 -0.093 -3.701; O -1.796 0.326 -5.003; H -2.347 -0.410 -5.377; H -2.076 0.410 -4.067; O 3.502 -0.140 -1.021; H 4.361 0.308 -1.059; H 3.036 0.095 -1.873; O 0.489 -1.143 -4.670; H -0.290 -0.548 -4.834; H 0.901 -1.263 -5.540; O -3.059 -1.923 -5.890; H -2.488 -2.507 -5.340; H -3.970 -2.044 -5.536; O 1.387 3.326 -0.447; H 0.898 3.078 -1.271; H 2.199 3.761 -0.749; O -5.622 -2.150 -4.792; H -5.879 -3.067 -4.610; H -5.384 -1.777 -3.917; O 0.026 2.339 -2.599; H -0.701 1.732 -2.346; H -0.201 2.642 -3.511; O -0.632 2.816 -5.239; H -1.293 3.504 -5.406; H -1.122 1.965 -5.323; O 2.104 0.720 3.350; H 2.835 1.309 3.590; H 2.014 0.820 2.379; O -1.204 -3.329 -4.316; H -1.491 -3.331 -3.390; H -0.533 -2.608 -4.370; O -1.400 -3.774 -0.782; H -1.053 -4.476 -1.356; H -0.678 -3.130 -0.697"}, {"species": "[Au(C₂O₄)(H₂O)]⁻", "spin": "singlet", "coordination_number": 2, "shape": "linear", "opposite_each_other": ["H₂O and carboxyl O of C₂O₄"], "bonds_to_the_centre": [{"donor": "carboxyl O of C₂O₄", "B3LYP-D4_lengths_Å": [2.03], "ωB97M-V_bond_orders": [0.4]}, {"donor": "H₂O", "B3LYP-D4_lengths_Å": [2.091], "ωB97M-V_bond_orders": [0.28]}], "ωB97M-V_charges_e": {"Au": 0.54, "C₂O₄": -1.72, "H₂O": 0.18}, "most_positive_proton": {"on": "O", "ωB97M-V_charge_e": 0.453, "B3LYP-D4_bond_length_Å": 0.974}, "ωB97M-V_levels_eV": {"highest filled": -9.276, "lowest empty": 0.653}, "ωB97M-V_dipole_D": 30.15, "ωB97M-V_SMD_solvation_energy_kJ_per_mol": -420.0, "CCSD_T1_diagnostic": 0.0192, "B3LYP-D4_zero_point_energy_kJ_per_mol": 131.5, "symmetry_number": 1, "searched": {"relaxations by the learned potential": 220, "constitutions ranked by DFT": 15, "forms that DFT began to relax": 9}, "other_forms": [{"form": "[Au(C₂HO₄)(OH)]⁻", "spin": "singlet", "shape": "linear", "donors": {"carboxyl O of C₂HO₄": 1, "OH": 1}, "the_ligands'_movable_protons_are_on": {"carboxyl O": 1}, "free_energy_above_it_with_no_outer_waters_kJ_per_mol": {"ωB97M-V": 5.4, "PBE0-D3(BJ)": 1.3, "r²SCAN-D4": -3.0, "LC-ωPBE-D3(BJ)": 4.8}}], "B3LYP-D4_atoms_Å": "Au 0.000 0.000 0.000; O 0.648 -0.838 -2.964; C 0.100 -1.745 -2.331; O -0.278 -1.689 -1.092; C -0.200 -3.102 -3.002; O 0.714 -3.960 -2.948; O -1.322 -3.208 -3.554; O 0.259 1.713 1.171; H 0.825 1.553 1.947; H -0.583 2.054 1.524", "forms_compared_with_outer_waters": {"about": "Each is from its own search, and as DFT left it. Their free energies are by ωB97M-V and the learned potential's vibrations, and are unsure by about 10 kJ/mol. ", "forms": [{"form": "[Au(C₂O₄)(H₂O)]⁻", "spin": "singlet", "shape": "linear", "donors": {"carboxyl O of C₂O₄": 1, "H₂O": 1}, "free_energy_kJ_per_mol": 0}, {"form": "[Au(C₂HO₄)(OH)]⁻", "spin": "singlet", "shape": "linear", "donors": {"carboxyl O of C₂HO₄": 1, "OH": 1}, "the_ligands'_movable_protons_are_on": {"carboxyl O": 1}, "free_energy_kJ_per_mol": 11}]}, "its_clusters_with_outer_waters": [{"hydrogen_bonds_given_to_the_outer_waters": 2, "hydrogen_bonds_taken_from_them": 5, "ωB97M-V_charge_on_them_e": -0.1, "B3LYP-D4_bonds_to_the_centre_Å": {"carboxyl O of C₂O₄": [2.039], "H₂O": [2.057]}, "ωB97M-V_chemical_potential_less_that_with_no_outer_waters_kJ_per_mol": -21.3}], "the_first_cluster's_B3LYP-D4_atoms_Å": "Au 0.000 0.000 0.000; O 0.647 -1.272 -2.839; C 0.120 -2.072 -2.058; O -0.240 -1.840 -0.845; C -0.146 -3.516 -2.524; O 0.610 -4.408 -2.063; O -1.076 -3.680 -3.353; O 0.173 1.832 0.918; H 1.148 2.079 1.041; H -0.245 1.815 1.827; O 3.847 0.166 0.264; H 3.437 -0.622 0.695; H 3.600 0.078 -0.691; O 2.678 -2.096 1.358; H 2.730 -2.718 0.583; H 1.736 -1.879 1.439; O 3.478 -3.758 -5.066; H 2.871 -4.500 -4.802; H 4.163 -4.173 -5.612; O 3.191 -0.152 -2.382; H 2.250 -0.412 -2.466; H 3.680 -0.982 -2.586; O -1.832 -1.814 -5.211; H -2.798 -1.740 -5.179; H -1.597 -2.426 -4.471; O -0.681 -5.425 -5.498; H -0.905 -4.896 -4.699; H -0.729 -4.766 -6.228; O 2.942 -3.781 -0.747; H 3.492 -3.371 -1.452; H 2.086 -3.992 -1.189; O 1.786 -5.722 -4.259; H 1.437 -5.366 -3.412; H 0.991 -5.692 -4.843; O 4.406 -2.597 -2.808; H 5.371 -2.679 -2.773; H 4.125 -3.036 -3.656; O -0.897 -3.310 -7.329; H -1.283 -2.720 -6.634; H -1.603 -3.420 -7.984; O -1.006 1.766 3.302; H -0.760 2.516 3.868; H -0.742 0.980 3.808; O 2.701 2.416 1.124; H 2.988 2.567 2.038; H 3.160 1.573 0.836"}], "run_times": ["a search by a learned potential (OrbMol-v2, with a cheap continuum), with single points and forces by B3LYP-D4 in C-PCM water in PySCF, 2 runs (13 to 14 atoms): 172 to 227 s each on 16 vCPUs (AMD EPYC).", "relaxation of the likeliest forms by B3LYP-D4 in C-PCM water, in PySCF, 2 runs (13 to 14 atoms): 366 to 807 s each on 8 vCPUs (Intel Xeon).", "a search by a learned potential (OrbMol-v2, with a cheap continuum), with single points by B3LYP-D4 in C-PCM water in PySCF (3 atoms): 18 s on 8 vCPUs (AMD EPYC).", "relaxation of the likeliest forms by B3LYP-D4 in C-PCM water, in PySCF (3 atoms): 17 s on 4 vCPUs (AMD EPYC).", "vibrations by B3LYP-D4 in C-PCM water, in PySCF, 4 runs (3 to 11 atoms): 5 to 292 s each on 4 vCPUs (AMD EPYC, Intel Xeon).", "def2-TZVPD single points in PySCF, in four functionals in SMD water, and in ωB97M-V also in C-PCM and a vacuum, 7 runs (3 to 11 atoms): 11 to 302 s each on 4 vCPUs (AMD EPYC, Intel Xeon).", "a search for forms with more bound waters by a learned potential (OrbMol-v2, with a cheap continuum), with single points by B3LYP-D4 in C-PCM water in PySCF, 2 runs (13 to 14 atoms): 29 to 40 s each on 8 vCPUs (AMD EPYC, Intel Xeon).", "a search of outer waters by a learned potential (OrbMol-v2, with a cheap continuum), 3 runs (46 to 47 atoms): 571 to 946 s each on 32 vCPUs (AMD EPYC, Intel Xeon).", "relaxation with outer waters by B3LYP-D4 in C-PCM water, in PySCF, 3 runs (46 to 47 atoms): 439 to 1,258 s each on 16 vCPUs (AMD EPYC, Intel Xeon).", "vibrations with outer waters by B3LYP-D4 in C-PCM water, in PySCF, 4 runs (46 to 47 atoms): 1,203 to 1,704 s each on 32 vCPUs (AMD EPYC, Intel Xeon).", "def2-TZVPD single points in PySCF, in three functionals in SMD water, 3 runs (46 to 47 atoms): 940 to 1,152 s each on 16 vCPUs (AMD EPYC)."]}